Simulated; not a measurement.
{"compound": "Ga(C9H15N2)2(Me)", "formula": "C19H33GaN4", "g_per_mol": 387.2, "ligands_with_charges_guessed_from_their_bond_lengths": {"C9H15N2": "CC(C)(C)NCc1ccc[n-]1, bound 1 by 1 N, 1 by 2 N in the start", "Me": "[CH3-], bound by 1 C in the start"}, "crystal": "This packing is hypothetical. The start is the measured structure of Al(C9H15N2)2(Me) (at 150 K, Huang et al., 2011, doi:10.1039/c1dt10442j; COD 7016219), with its Al replaced by Ga. A real crystal of the compound, if there is one, may pack or join in another way, which would probably make it less volatile. As it's used here, it's in P2_1/c and is made of molecules, with 8 C19H33GaN4 in a primitive cell.", "method": "Plane-wave PAW DFT in VASP 6.6.1, at 520 eV, without spin–orbit coupling. rev-vdW-DF2 relaxed the crystal, with its cell and in its starting symmetry unless a mode at Γ proved clearly unstable, and the free molecule. r²SCAN-D4, r²SCAN+rVV10 and, in all but the dearest crystals, PBE0-D4 are single points on those structures. The compound is taken to stay this crystal and to evaporate whole: melting, other crystal forms, the loss of a ligand and decomposition weren't calculated, so a value doesn't show that it can be sublimed. Each molecule is in a cube that keeps it over 9 Å from its images, with a dipole correction. The crystal's k-mesh is 1×1×1 for its energies, in a primitive cell of 14.8×15.7×17.5 Å, and repeats over at least 10.5 Å for its relaxation. PBE0's exact exchange is cut off at 7 Å in both phases. No larger or smaller molecule was tried in the vapour. Its vibrations weren't calculated, so it has no vapour pressure, and the crystal's stability is untested.", "known_errors": ["In a check against measurements, rev-vdW-DF2 met our marks for enthalpies and temperatures, but missed our mark for changes between like compounds. They're mostly halides, carbonyls, cyclopentadienyls and β-diketonates, with no amide or alkoxide. Some vibrations, single points and gases' shapes were redone after its first scores.", "On 69 measured crystals the enthalpy's mean error was 13% in rev-vdW-DF2, 13% in r²SCAN-D4, 19% in r²SCAN+rVV10 and 11% in PBE0-D4, with biases of +8%, +3%, +17% and +3%. Part of that is the measurements', as two of one compound differ by 13% on average, in the 39 that have several. In rev-vdW-DF2 the change between 92 like pairs was off by 14 kJ/mol (81% of its mean size), with the right sign in 40 of the 53 changes of 10 kJ/mol or more.", "On 29, the kelvins at which a measured pressure is reached were off by 8%, 12%, 8% and 12%, in that order of methods, and the pressures by a mean 1.0, 1.6, 1.0 and 1.7 powers of ten. For the 16 metal-organics, hypothetical packings included, log10 of the calculated pressure over the measured one averaged +1.2, +1.9, +0.1 and +2.4, and 9 M(acac)3's entropies of sublimation were 12 to 20% too high, which r²SCAN+rVV10's high enthalpies offset.", "Hypothetical packings were off by 24% in 25 enthalpies and 15% in 6 temperatures, in rev-vdW-DF2. The worst temperature, ZrBr4's, was off by -44%.", "A second DFT program, our DFT code, repeated 44 early crystals' static energies on the same structures. It differed by a mean 1.5% in r²SCAN+rVV10, but was always lower in rev-vdW-DF2: by 4 to 7% for compounds with carbon, and by up to 18% for halides.", "In small crystals, 680 eV (six tested) or finer grids (five) moved the static energies by 0.6% at most. Another 3 Å on the least vacuum and the mesh's least repeat (eleven) moved them by up to 0.3%, or 2% in SbI3. A larger cell for the vibrations moved six crystals' entropies by up to 1.6%, and their lowest optical modes by up to 7%, but in 39 whose first cell had forces of over 0.04 eV/Å it moved the entropy by up to 6%, and in 17 of those a low mode by 10 to 58%. ", "For a random 30 early molecules of over 35 atoms, a longer search of the gas's shapes, from another seed, gained at most 0.6 kJ/mol (0.3% of the static energy). "], "spin": {"net_unpaired_electrons": "0", "about": "No other spin of the crystal's own molecule was calculated."}, "sublimation": [{"change": "Ga(C9H15N2)2(Me), crystal → Ga(C9H15N2)2(Me), gas", "static_energy_kJ_per_mol": {"rev-vdW-DF2": 135.2, "r²SCAN-D4": 126.9, "r²SCAN+rVV10": 141.6, "PBE0-D4": 123.5, "range": "18.1 kJ/mol, 14% of their mean size"}, "enthalpy_at_298_K_kJ_per_mol_guessed_as_2RT_less": {"rev-vdW-DF2": 130.2, "r²SCAN-D4": 122.0, "r²SCAN+rVV10": 136.6, "PBE0-D4": 118.6, "range": "18.0 kJ/mol, 14% of their mean size"}}], "parts_of_the_first_static_energy_kJ_per_mol": {"parting_the_rigid_molecules_in_rev-vdW-DF2": 140.6, "their_relaxing_in_the_gas_in_rev-vdW-DF2": -5.4, "the_D4_term_of_r²SCAN-D4": 82.2, "the_D4_term_of_PBE0-D4": 128.8}, "in_rev-vdW-DF2": {"mean_bonds_Å": {"relaxed_crystal": {"Ga–N": 1.972, "Ga–C": 1.955}, "gas": {"Ga–N": 1.975, "Ga–C": 1.96}}, "crystal": {"density_g_per_cm3": 1.283, "short_contacts_between_molecules_Å": {"C···H": 2.5, "H···H": 2.2, "N···H": 2.72, "Ga···C": 4.35}, "space_group": "P2_1/c", "hall_symbol": "-P 2ybc", "cell_Å_and_degrees": [15.694, 14.769, 17.543, 90.0, 99.481, 90.0], "fractional_sites": "Ga 0.8979 0.2047 0.1588; Ga 0.3932 0.9703 0.1689; N 0.1133 0.2720 0.2799; N 0.9994 0.1324 0.1567; N 0.8665 0.2130 0.2601; N 0.9469 0.3333 0.1825; N 0.6120 0.8992 0.2987; N 0.4973 0.0407 0.1720; N 0.3547 0.9661 0.2677; N 0.4434 0.8438 0.1987; C 0.0942 0.0543 0.0980; C 0.8317 0.2079 0.3794; C 0.1371 0.0822 0.1721; C 0.8500 0.2996 0.3625; C 0.0103 0.0862 0.0906; C 0.8424 0.1567 0.3152; C 0.0775 0.1301 0.2069; C 0.8711 0.3000 0.2888; C 0.0909 0.1743 0.2845; C 0.2439 0.2769 0.3838; C 0.1597 0.4166 0.3403; C 0.0947 0.2984 0.4155; C 0.8800 0.4293 0.0709; C 0.0118 0.3349 0.0645; C 0.0224 0.4720 0.1494; C 0.1529 0.3147 0.3549; C 0.8935 0.3741 0.2372; C 0.9645 0.3931 0.1168; C 0.8068 0.1845 0.0704; C 0.5971 0.1119 0.1141; C 0.3273 0.9790 0.3893; C 0.6377 0.0818 0.1882; C 0.3476 0.8868 0.3764; C 0.5114 0.0856 0.1063; C 0.3323 0.0257 0.3214; C 0.5750 0.0382 0.2225; C 0.3641 0.8814 0.3013; C 0.5850 0.9957 0.3008; C 0.7371 0.9068 0.4084; C 0.6712 0.7595 0.3593; C 0.5875 0.8644 0.4312; C 0.5153 0.8396 0.0854; C 0.5220 0.7043 0.1717; C 0.3828 0.7451 0.0869; C 0.6519 0.8591 0.3744; C 0.3878 0.8050 0.2526; C 0.4650 0.7822 0.1357; C 0.3118 0.9903 0.0731; H 0.1213 0.0155 0.0551; H 0.8131 0.1819 0.4323; H 0.2030 0.0662 0.1989; H 0.8494 0.3587 0.3994; H 0.9575 0.0798 0.0422; H 0.8357 0.0842 0.3056; H 0.1574 0.2767 0.2427; H 0.0319 0.1699 0.3108; H 0.1424 0.1362 0.3223; H 0.2430 0.2035 0.3951; H 0.2729 0.3106 0.4381; H 0.2869 0.2892 0.3410; H 0.1977 0.4300 0.2938; H 0.1929 0.4508 0.3928; H 0.0952 0.4472 0.3242; H 0.0277 0.3197 0.3940; H 0.1185 0.3372 0.4684; H 0.0936 0.2264 0.4317; H 0.8505 0.4814 0.1031; H 0.8322 0.3750 0.0557; H 0.8932 0.4601 0.0168; H 0.0343 0.3783 0.0208; H 0.0685 0.3007 0.0978; H 0.9693 0.2828 0.0333; H 0.0858 0.4472 0.1781; H 0.0331 0.5182 0.1026; H 0.9935 0.5119 0.1917; H 0.9283 0.4294 0.2713; H 0.8345 0.4034 0.2030; H 0.7804 0.1158 0.0736; H 0.8307 0.1917 0.0154; H 0.7542 0.2333 0.0718; H 0.0075 0.3182 0.2162; H 0.6266 0.1497 0.0721; H 0.3116 0.0081 0.4423; H 0.7042 0.0942 0.2154; H 0.3508 0.8310 0.4172; H 0.4588 0.0949 0.0582; H 0.3227 0.0972 0.3081; H 0.6570 0.8960 0.2623; H 0.6326 0.0363 0.3405; H 0.5235 0.9984 0.3235; H 0.7837 0.9028 0.3677; H 0.7670 0.8738 0.4627; H 0.7276 0.9788 0.4212; H 0.6111 0.7215 0.3398; H 0.7055 0.7274 0.4124; H 0.7133 0.7531 0.3149; H 0.5732 0.9347 0.4457; H 0.6147 0.8300 0.4856; H 0.5261 0.8313 0.4069; H 0.4743 0.8923 0.0537; H 0.5389 0.7957 0.0425; H 0.5714 0.8731 0.1202; H 0.5841 0.7299 0.2026; H 0.5355 0.6576 0.1262; H 0.4907 0.6652 0.2128; H 0.3483 0.6980 0.1196; H 0.4009 0.7077 0.0376; H 0.3379 0.7996 0.0641; H 0.3296 0.7751 0.2176; H 0.4216 0.7508 0.2887; H 0.2849 0.0592 0.0735; H 0.2581 0.9420 0.0686; H 0.3434 0.9829 0.0218; H 0.5031 0.8590 0.2336"}, "gas": {"Ga(C9H15N2)2(Me)": {"search": "The learned potential OrbMol-v2 relaxed 32 shaken starts, with any groups turned, and no other isomer tried. DFT relaxed the shape that it has in the crystal's start, and the potential's lowest. They ended within 0.3 kJ/mol.", "ligand_atoms_at_bonding_distance": "Ga has 1 C and 3 N", "dipole_D": 4.86, "structure_Å": "Ga -1.028 1.110 -0.666; N 1.807 -1.138 0.354; N 0.727 1.412 -1.368; N -1.708 -0.650 -1.027; N -0.661 0.317 1.232; C 2.522 2.642 -1.984; C -2.522 -2.644 -1.676; C 2.935 1.294 -1.811; C -2.471 -2.628 -0.254; C 1.167 2.679 -1.705; C -2.047 -1.418 -2.117; C 1.818 0.560 -1.432; C -1.966 -1.388 0.107; C 1.735 -0.894 -1.116; C 1.159 -3.510 0.066; C 3.582 -2.908 0.409; C 1.939 -2.626 2.273; C 0.723 2.190 1.969; C 0.036 0.443 3.628; C -1.663 2.057 2.727; C 2.127 -2.544 0.755; C -1.704 -0.736 1.430; C -0.407 1.245 2.397; C -2.245 2.638 -0.833; H 3.136 3.483 -2.296; H -2.860 -3.464 -2.305; H 3.933 0.888 -1.969; H -2.766 -3.428 0.422; H 0.475 3.517 -1.735; H -1.913 -1.043 -3.129; H 2.564 -0.539 0.710; H 0.788 -1.322 -1.482; H 2.558 -1.403 -1.652; H 0.114 -3.198 0.210; H 1.285 -4.520 0.486; H 1.346 -3.575 -1.017; H 3.774 -2.835 -0.672; H 3.806 -3.942 0.715; H 4.287 -2.240 0.932; H 2.569 -1.883 2.790; H 2.222 -3.623 2.646; H 0.888 -2.441 2.546; H 0.420 2.836 1.132; H 1.616 1.630 1.650; H 1.005 2.836 2.813; H 0.258 1.133 4.457; H -0.747 -0.248 3.973; H 0.946 -0.137 3.416; H -2.473 1.428 3.126; H -1.415 2.801 3.499; H -2.038 2.595 1.846; H -1.376 -1.482 2.175; H -2.610 -0.248 1.830; H -1.831 3.556 -0.392; H -3.211 2.419 -0.356; H -2.431 2.828 -1.901; H 0.241 -0.204 1.033"}}}, "run_times": ["r²SCAN single point on a molecule, to choose its spin, in VASP (57 atoms): 88 s on 16 vCPUs (AMD EPYC).", "rev-vdW-DF2 relaxation of a crystal and its cell in VASP (456 atoms): 8,939 s on 32 vCPUs (AMD EPYC).", "single points on a crystal, up to r²SCAN+rVV10, in VASP (456 atoms): 1,943 s on 32 vCPUs (Intel Xeon).", "single points on a crystal, up to PBE0, in VASP (456 atoms): 5,761 s on 32 vCPUs (AMD EPYC).", "rev-vdW-DF2 single point on a molecule in its crystal's shape, in VASP, 2 runs (57 atoms): 130 to 144 s each on 16 vCPUs (AMD EPYC, Intel Xeon).", "a search of a molecule's shapes, with the learned potential OrbMol-v2 (57 atoms): 187 s on 8 vCPUs (AMD EPYC).", "rev-vdW-DF2 relaxation of a molecule in VASP, 2 runs (57 atoms): 1,143 to 1,542 s each on 16 vCPUs (AMD EPYC, Intel Xeon).", "single points on a molecule, up to r²SCAN+rVV10, in VASP (57 atoms): 518 s on 16 vCPUs (Intel Xeon).", "single points on a molecule, up to PBE0, in VASP (57 atoms): 647 s on 16 vCPUs (AMD EPYC)."]}